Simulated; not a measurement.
{"formula": "LaPdGe", "space_group": "P-6m2", "property": "plasma frequency and Fermi velocity", "method": {"name": "r²SCAN", "program": "The DFT code and BoltzTraP2 26.3.1", "known_error": "In our tests on 28 metals, its plasma frequencies missed the measured ones by 13% in the median and were mostly too high, most of all in the magnets Fe and FeSn, at 1.7 and 2.6 times the measured."}, "notes": ["BoltzTraP2 interpolated the bands from 3840 irreducible k-points. The sums over the Fermi surface are at 300 K, without spin–orbit coupling. The plasma frequency is Drude's, unscreened. All electrons are taken to have one mean free path λ, which isn't calculated. Correlations that make electrons heavier are left out."], "caution": "The crystal's structure or ground state is in some doubt; see the notes after the results.", "values": {"plasma_frequency_eV": 2.6, "rms_fermi_velocity_1e5_m_per_s": 4.02, "resistivity_times_mean_free_path_1e-16_ohm_m2": 32.3, "lowest_plasma_frequency_eV": 1.42, "highest_plasma_frequency_eV": 3.03, "resistivity_times_mean_free_path_along_best_axis_1e-16_ohm_m2": 24.5, "resistivity_times_mean_free_path_along_worst_axis_1e-16_ohm_m2": 88.9}, "structure": {"cell": {"a": 4.463, "c": 11.802}, "sites": [["La", "1a", 0, 0, 0], ["La", "2g", 0, 0, 0.3323], ["Pd", "1d", "1/3", "2/3", 0.5], ["Pd", "2i", "2/3", "1/3", 0.1753], ["Ge", "1f", "2/3", "1/3", 0.5], ["Ge", "2h", "1/3", "2/3", 0.1516]], "relaxed_in": "r²SCAN", "starting_structure": "a calculated one from the Alexandria database"}, "ground_state": {"method": "r²SCAN", "program": "dft", "energy_above_hull_meV_per_atom": 24, "magnetic_order": "none"}, "notes_on_the_results": {"notes": ["The plasma frequency is 3.03 eV in the ab plane and 1.42 along c, with a root mean square of 2.60. On their own k-mesh, these sums have 0.36 states per eV and atom at the Fermi level.", "The resistivity times λ is 24.5 × 10⁻¹⁶ Ω m² in the ab plane and 88.9 along c, with a harmonic mean of 32.3.", "The remaining notes are on the crystal's structure and ground state.", "The crystal lies 24 meV per atom above another structure of this formula, one built by analogy with a form of PrPdGe, in space group Pnma."]}, "run_times": {"this_property": ["r²SCAN single point with band energies (9 atoms, 324 k-points, bands at 48 k-points): 31 s on 4 vCPUs (Intel Xeon).", "r²SCAN single point with band energies, 12 runs (9 atoms, 324 k-points): from 23 s (bands at 108 k-points) to 2.2 min (bands at 1,280 k-points) on 16 vCPUs (Intel Xeon), summing to 11 min.", "BoltzTraP2, band interpolation and Boltzmann transport, 5 runs (9 atoms, 8 bands): from 4 s (108 irreducible k-points) to 19 s (1,449 irreducible k-points) on 4 vCPUs (Intel Xeon), summing to 44 s.", "BoltzTraP2, band interpolation and Boltzmann transport (9 atoms, 8 bands, 3,840 irreducible k-points): 87 s on 32 vCPUs (AMD EPYC).", "Together these used 3.7 vCPU-hours."]}}